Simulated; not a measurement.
{"formula": "Ti2NbMo5", "space_group": "I4/mmm", "property": "relaxed structure and formation energy", "method": {"name": "r²SCAN", "program": "dft", "known_error": "On alloys and other crystals with few anions or none in our tests, it missed measured formation enthalpies by 0.05 eV per atom and volumes by 1.5% on average. Its competing phases and elements may have used any of our builds. Put on one zero, their energies agreed within 0.13 meV per atom in nine of ten, but about one magnetic run in fifty ended in another state."}, "notes": ["A learned potential took the relaxation's first steps, and DFT finished it. No distortion of lower symmetry was looked for, except any that an order of spins or orbitals brings, so the crystal may be unstable against one.", "The hull is built from a list of measured and predicted phases of these elements, in the same method. Most of those were relaxed by a learned potential and then loosely by DFT, which in a few left the potential's cell as it was.", "In our tests the cohesive energies of 22 transition metals missed by 0.4 eV per atom on average, and a compound carries its elements' errors in proportion.", "The states at the Fermi level are averaged over about 0.1 eV.", "A label such as Mo1 counts that element's sites, in the structure's order.", "The formation energy is relative to ω-Ti (lower in r²SCAN than its usual form), bcc Nb and bcc Mo.", "Our list of phases has no other structure of this formula, so none was compared."], "values": {"formation_energy_eV_per_atom": -0.081, "energy_above_hull_meV_per_atom": 61, "cohesive_energy_eV_per_atom": 5.58, "band_gap_eV": 0.0, "states_at_fermi_level_per_eV_per_atom": 1.02, "unenhanced_sommerfeld_coefficient_mJ_per_K2_per_mol_of_atoms": 2.4, "density_g_per_cm3": 8.75, "volume_Å3_per_atom": 15.86, "magnetic_order": "none", "dimensions_of_bonding": 3, "is_polar": false, "nearest_neighbours_Å": {"Mo–Mo": 2.74, "Nb–Mo": 2.74, "Ti–Mo": 2.74}, "neighbours": {"Ti": "10 Mo (8 at 2.74 and 2 at 3.16 Å), 2 Nb at 3.16 Å and 2 Ti at 3.17 Å", "Nb": "10 Mo (8 at 2.74 and 2 at 3.17 Å) and 4 Ti at 3.16 Å", "Mo1": "8 Mo at 2.74 Å, 4 Ti at 3.16 Å and 2 Nb at 3.17 Å", "Mo2": "4 Ti at 2.74 Å, 2 Nb at 2.74 Å and 8 Mo (2 at 2.74, 4 at 3.16 and 2 at 3.17 Å)"}, "lowest_mixture_of_other_formulas": [{"formula": "TiMo2", "space_group": "I4/mmm", "share_of_atoms": 0.75, "formation_energy_eV_per_atom": -0.147, "structure_is_from": "OQMD"}, {"formula": "NbMo", "space_group": "Pm-3m", "share_of_atoms": 0.25, "formation_energy_eV_per_atom": -0.13, "structure_is_from": "OQMD"}], "energy_above_that_mixture_meV_per_atom": 61}, "structure": {"cell": {"a": 6.33, "c": 6.335}, "sites": [["Ti", "4c", 0, 0.5, 0], ["Nb", "2a", 0, 0, 0], ["Mo", "2b", 0, 0, 0.5], ["Mo", "8f", 0.25, 0.25, 0.25]], "relaxed_in": "r²SCAN", "before_relaxation": {"source": "a calculated one from the Alexandria database", "space_group": "I4/mmm", "cell": {"a": 6.36, "c": 6.353}, "sites": [["Ti", "4c", 0, 0.5, 0], ["Nb", "2a", 0, 0, 0], ["Mo", "2b", 0, 0, 0.5], ["Mo", "8f", 0.25, 0.25, 0.25]]}}, "notes_on_the_results": {"notes": ["No lower state came from starting with parallel or opposed spins."]}, "run_times": {"relaxation_and_ground_state": ["The learned potential PET-MAD, first guess at the structure, which DFT may not use (8 atoms): 12 s on 4 vCPUs (AMD EPYC).", "r²SCAN single point, 17 runs: from 7 s (8 atoms, 256 k-points, light settings) to 34 s (16 atoms, 128 k-points, spin-polarised, light settings) on 4 vCPUs (Intel Xeon), summing to 4.9 min.", "r²SCAN single point, 2 runs (16 atoms, 128 k-points, spin-polarised, light settings): 10 to 21 s each on 16 vCPUs.", "r²SCAN relaxation (8 atoms, 7×7×7 k-mesh, 5 steps): 21 s on 4 vCPUs (Intel Xeon).", "r²SCAN single point with band energies (8 atoms, 7×7×7 k-mesh, bands at 163 k-points): 33 s on 4 vCPUs (Intel Xeon).", "Together these used 32 vCPU-minutes."]}}